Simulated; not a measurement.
{"formula": "CaZnIrO5", "space_group": "C2/c", "property": "band gap and magnetic moments under pressure", "method": {"name": "r²SCAN, from cells of slightly less and more volume with the shape and atoms relaxed, at 0 K", "program": "dft", "known_error": "In our tests of r²SCAN on nine mostly stiff crystals without moments, the gap's dE/d ln V was on average 1.0 eV from the measured one and its dE/dP 7 meV per GPa, though a soft crystal's error per GPa can be many times that, and those tests say nothing of a magnet's slopes."}, "notes": ["The remaining notes are on the crystal's structure and ground state.", "The ground state's band edges weren't searched for again with spin–orbit coupling, so its gap with that may be too wide. The ground state's two gaps alone don't show whether spin–orbit coupling has inverted the bands.", "With spin–orbit coupling a gap in r²SCAN is usually too narrow, unless the bands are inverted, so it needn't be nearer the real one than the gap without.", "The magnetic orders were compared without spin–orbit coupling, which is strong on Ir, and can change which is lowest.", "r²SCAN can choose the wrong magnetic order, or give one to a crystal that really has none."], "caution": "Some of these results are doubtful; see the notes after them.", "structure": {"cell": {"a": 6.428, "b": 9.24, "c": 7.143, "beta": 111.55}, "sites": [["Ca", "4e", 0, 0.3434, 0.25], ["Zn", "4e", 0, 0.6863, 0.25], ["Ir", "4a", 0, 0, 0], ["O", "4e", 0, 0.0808, 0.25], ["O", "8f", 0.1131, 0.1871, 0.6022], ["O", "8f", 0.1946, 0.4453, 0.9433]], "relaxed_in": "r²SCAN", "starting_structure": "a calculated one from the Alexandria database"}, "values": {"gap_slope_with_pressure_meV_per_GPa": 34.5, "gap_slope_with_log_volume_eV": -2.83, "least_direct_gap_slope_with_log_volume_eV": -2.55, "log_moment_slope_with_log_volume": 0.55, "hydrostatic_bulk_modulus_GPa": 82.0}, "ground_state": {"method": "r²SCAN", "program": "dft", "energy_above_hull_meV_per_atom": 42, "band_gap_eV": 0.39, "band_gap_with_spin_orbit_eV": 0.25, "magnetic_order": "antiferromagnetic"}, "notes_on_the_results": {"notes": ["With 1% less and more volume (steps of 0.01 in ln V), and the shape and atoms relaxed, in the same magnetic order, the pressure changes by +0.84 and −0.80 GPa, which is a bulk modulus of 82.0 GPa. Each 1% of volume changes a by 0.73%, b by 0.16% and c by 0.47%, and the angles too.", "The r²SCAN gap changes by +29 meV when squeezed and by −28 meV when stretched, so dE/d ln V is −2.83 eV and dE/dP is 34.5 meV per GPa.", "The least direct gap changes by +25 meV when squeezed and by −26 meV when stretched, so its dE/d ln V is −2.55 eV and its dE/dP is 31.1 meV per GPa.", "The integral of the spin density's size, which is 0.32 μB per atom, changes by −0.55% when squeezed and by +0.56% when stretched, so d ln m/d ln V is 0.55.", "Its elastic constants didn't settle whether the structure is mechanically stable, and these results are for it with its symmetry kept.", "Spin–orbit coupling may invert the bands, and these values, which leave it out, could then be far off.", "The remaining notes are on the crystal's structure and ground state.", "Without a U, the gap in r²SCAN of a compound with moments on an open d shell can be several times too narrow."]}, "run_times": {"this_property": ["r²SCAN relaxation in a fixed cell, 7 runs (32 atoms, 100 k-points, spin-polarised): from 24 s (2 steps) to 75 s (6 steps) on 16 vCPUs, summing to 5.2 min.", "r²SCAN single point with band energies, 3 runs (32 atoms, 100 k-points, bands at 36 k-points, spin-polarised): 25 to 27 s each on 16 vCPUs (AMD EPYC), summing to 78 s.", "Together these used 1.7 vCPU-hours."]}}